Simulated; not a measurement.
{"formula": "Zr3Ir2Zn3", "space_group": "P-62m", "property": "relaxed structure and formation energy", "method": {"name": "r²SCAN", "program": "dft", "known_error": "On alloys and other crystals with few anions or none in our tests, it missed measured formation enthalpies by 0.05 eV per atom and volumes by 1.5% on average. Its competing phases and elements may have used any of our builds. Put on one zero, their energies agreed within 0.13 meV per atom in nine of ten, but about one magnetic run in fifty ended in another state."}, "notes": ["A learned potential took the relaxation's first steps, and DFT finished it. No distortion of lower symmetry was looked for, except any that an order of spins or orbitals brings, so the crystal may be unstable against one.", "The values with spin–orbit coupling rest on a further run, with no atom moved. All the others leave it out.", "The hull is built from a list of measured and predicted phases of these elements, in the same method. Most of those were relaxed by a learned potential and then loosely by DFT, which in a few left the potential's cell as it was.", "In our tests the cohesive energies of 22 transition metals missed by 0.4 eV per atom on average, and a compound carries its elements' errors in proportion.", "The states at the Fermi level are averaged over about 0.1 eV.", "The formation energy is relative to ω-Zr (lower in r²SCAN than its usual form), fcc Ir and hcp Zn.", "Our list of phases has no other structure of this formula, so none was compared."], "values": {"formation_energy_eV_per_atom": -0.587, "energy_above_hull_meV_per_atom": 113, "cohesive_energy_eV_per_atom": 5.05, "band_gap_eV": 0.0, "states_at_fermi_level_per_eV_per_atom": 0.58, "unenhanced_sommerfeld_coefficient_mJ_per_K2_per_mol_of_atoms": 1.37, "density_g_per_cm3": 9.75, "volume_Å3_per_atom": 18.19, "magnetic_order": "none", "formation_energy_with_spin_orbit_eV_per_atom": -0.581, "band_gap_with_spin_orbit_eV": 0.0, "states_at_fermi_level_with_spin_orbit_per_eV_per_atom": 0.58, "dimensions_of_bonding": 3, "is_polar": false, "nearest_neighbours_Å": {"Zr–Ir": 2.71, "Zn–Zn": 2.74}, "neighbours": {"Zr": "4 Ir at 2.71 Å, 6 Zn at 3.05 Å and 2 Zr at 3.38 Å", "Ir": "6 Zr at 2.71 Å and 3 Zn at 2.82 Å", "Zn": "2 Zn at 2.74 Å, 2 Ir at 2.82 Å and 6 Zr at 3.05 Å"}, "shortest_distances_of_other_pairs_Å": {"Ir–Ir": 3.38}, "lowest_mixture_of_other_formulas": [{"formula": "ZrIrZn", "space_group": "Cmcm", "share_of_atoms": 0.562, "formation_energy_eV_per_atom": -0.81, "structure_is_from": "Alexandria"}, {"formula": "Zr2IrZn", "space_group": "P2_1/m", "share_of_atoms": 0.25, "formation_energy_eV_per_atom": -0.693, "structure_is_from": "Alexandria"}, {"formula": "ZrZn2", "space_group": "Fd-3m", "share_of_atoms": 0.188, "formation_energy_eV_per_atom": -0.374, "structure_is_from": "the Materials Project"}], "energy_above_that_mixture_meV_per_atom": 113}, "structure": {"cell": {"a": 7.052, "c": 3.378}, "sites": [["Zr", "3f", 0.4154, 0, 0], ["Ir", "2d", "1/3", "2/3", 0.5], ["Zn", "3g", 0.7758, 0, 0.5]], "relaxed_in": "r²SCAN", "before_relaxation": {"source": "a guess, made by putting other elements into a known structure and scaling its cell", "space_group": "P-62m", "cell": {"a": 7.063, "c": 3.433}, "sites": [["Zr", "3f", 0.4219, 0, 0], ["Ir", "2d", "1/3", "2/3", 0.5], ["Zn", "3g", 0.7718, 0, 0.5]]}}, "notes_on_the_results": {"notes": ["No lower state came from starting with parallel or opposed spins."]}, "run_times": {"relaxation_and_ground_state": ["The learned potential PET-MAD, first guess at the structure, which DFT may not use (8 atoms): 11 s on 4 vCPUs (AMD EPYC).", "r²SCAN single point, 11 runs: from 8 s (8 atoms, 396 k-points, light settings) to 47 s (16 atoms, 150 k-points, spin-polarised, light settings) on 4 vCPUs (Intel Xeon), summing to 3.6 min.", "r²SCAN single point, 3 runs (16 atoms, spin-polarised, light settings): from 37 s to 43 s (both of those: 216 k-points) on 16 vCPUs (Intel Xeon), summing to 2.0 min.", "r²SCAN relaxation (8 atoms, 297 k-points, 5 steps): 36 s on 4 vCPUs (Intel Xeon).", "r²SCAN relaxation (8 atoms, 735 k-points, 5 steps): 18 s on 16 vCPUs (Intel Xeon).", "r²SCAN single point with band energies (8 atoms, 432 k-points, bands at 158 k-points): 29 s on 4 vCPUs (Intel Xeon).", "r²SCAN single point with density of states (8 atoms, 144 k-points, 1,152-point k-mesh for the density of states): 19 s on 4 vCPUs (Intel Xeon).", "r²SCAN+SOC single point with density of states (8 atoms, 144 k-points, 1,152-point k-mesh for the density of states): 21 s on 16 vCPUs (Intel Xeon).", "Together these used 63 vCPU-minutes."]}}